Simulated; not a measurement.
{"formula": "HfNbAl4", "space_group": "F-43m", "property": "relaxed structure and formation energy", "method": {"name": "r²SCAN", "program": "dft", "known_error": "On alloys and other crystals with few anions or none in our tests, it missed measured formation enthalpies by 0.05 eV per atom and volumes by 1.5% on average. Its competing phases and elements may have used any of our builds. Put on one zero, their energies agreed within 0.13 meV per atom in nine of ten, but about one magnetic run in fifty ended in another state."}, "notes": ["A learned potential took the relaxation's first steps, and DFT finished it. No distortion of lower symmetry was looked for, except any that an order of spins or orbitals brings, so the crystal may be unstable against one.", "The values with spin–orbit coupling rest on a further run, with no atom moved. All the others leave it out.", "The hull is built from a list of measured and predicted phases of these elements, in the same method. Most of those were relaxed by a learned potential and then loosely by DFT, which in a few left the potential's cell as it was.", "In our tests the cohesive energies of 22 transition metals missed by 0.4 eV per atom on average, and a compound carries its elements' errors in proportion.", "The states at the Fermi level are averaged over about 0.1 eV.", "The formation energy is relative to hcp Hf, bcc Nb and fcc Al.", "Our list of phases has no other structure of this formula, so none was compared."], "values": {"formation_energy_eV_per_atom": -0.435, "energy_above_hull_meV_per_atom": 54, "cohesive_energy_eV_per_atom": 4.96, "band_gap_eV": 0.0, "states_at_fermi_level_per_eV_per_atom": 0.33, "unenhanced_sommerfeld_coefficient_mJ_per_K2_per_mol_of_atoms": 0.77, "density_g_per_cm3": 6.4, "volume_Å3_per_atom": 16.41, "magnetic_order": "none", "formation_energy_with_spin_orbit_eV_per_atom": -0.436, "band_gap_with_spin_orbit_eV": 0.0, "states_at_fermi_level_with_spin_orbit_per_eV_per_atom": 0.33, "dimensions_of_bonding": 3, "is_polar": false, "nearest_neighbours_Å": {"Al–Al": 2.58, "Hf–Al": 3.04, "Nb–Al": 3.04}, "neighbours": {"Hf": "12 Al at 3.04 Å and 4 Nb at 3.17 Å", "Nb": "12 Al at 3.04 Å and 4 Hf at 3.17 Å", "Al": "6 Al (3 at 2.58 and 3 at 2.60 Å), 3 Hf at 3.04 Å and 3 Nb at 3.04 Å [icosahedron]"}, "lowest_mixture_of_other_formulas": [{"formula": "NbAl3", "space_group": "I4/mmm", "share_of_atoms": 0.476, "formation_energy_eV_per_atom": -0.481, "structure_is_from": "the Materials Project"}, {"formula": "HfAl2", "space_group": "P6_3/mmc", "share_of_atoms": 0.357, "formation_energy_eV_per_atom": -0.512, "structure_is_from": "the Materials Project"}, {"formula": "Hf2Nb2Al3", "space_group": "P6/mmm", "share_of_atoms": 0.167, "formation_energy_eV_per_atom": -0.462, "structure_is_by_analogy": true}], "energy_above_that_mixture_meV_per_atom": 54}, "structure": {"cell": {"a": 7.33}, "sites": [["Hf", "4a", 0, 0, 0], ["Nb", "4c", 0.25, 0.25, 0.25], ["Al", "16e", 0.6254, 0.6254, 0.6254]], "relaxed_in": "r²SCAN", "before_relaxation": {"source": "a calculated one from the Alexandria database", "space_group": "F-43m", "cell": {"a": 7.359}, "sites": [["Hf", "4a", 0, 0, 0], ["Nb", "4c", 0.25, 0.25, 0.25], ["Al", "16e", 0.6254, 0.6254, 0.6254]]}}, "notes_on_the_results": {"notes": ["No lower state came from starting with parallel or opposed spins."]}, "run_times": {"relaxation_and_ground_state": ["The learned potential PET-MAD, first guess at the structure, which DFT may not use (6 atoms): 9 s on 4 vCPUs (Intel Xeon).", "r²SCAN single point, 10 runs: from 5 s (6 atoms, 5×5×5 k-mesh, spin-polarised) to 32 s (12 atoms, 256 k-points, spin-polarised, light settings) on 4 vCPUs (AMD EPYC), summing to 1.7 min.", "r²SCAN relaxation (6 atoms, 7×7×7 k-mesh, 4 steps): 11 s on 4 vCPUs (AMD EPYC).", "r²SCAN single point with band energies (6 atoms, 432 k-points, bands at 96 k-points): 11 s on 4 vCPUs (AMD EPYC).", "r²SCAN single point with density of states (6 atoms, 6×6×6 k-mesh, 12×12×12 k-mesh for the density of states): 12 s on 4 vCPUs (AMD EPYC).", "r²SCAN+SOC single point with density of states (6 atoms, 6×6×6 k-mesh, 12×12×12 k-mesh for the density of states): 9 s on 16 vCPUs (AMD EPYC).", "Together these used 12 vCPU-minutes."]}}